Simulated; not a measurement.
{"formula": "RbZnF3", "space_group": "P6_3/mmc", "property": "large polarons", "method": {"name": "r²SCAN, by Fröhlich's model and Feynman's solution of it, from the band masses, the Born charges and the vibrations at Γ", "program": "dft", "known_error": "In our tests on six simple semiconductors and halides, the electrons' coupling lay within 20% of the value that follows from measurements in five (listed by Devreese, arXiv:cond-mat/0004497) and was half of it in CuCl (whose measured phonon we took from memory), and holes, edges of d or f bands and compounds of Pb, Bi or Po weren't tested."}, "notes": ["Masses are in electron masses, at the polar phonons' energy from each band edge, and α is the Fröhlich coupling. The model leaves out short-range forces, which can trap a carrier whatever its α.", "The remaining notes are on the crystal's structure and ground state.", "The gap of a halide in r²SCAN is typically 25 to 35% too narrow, by our tests."], "structure": {"cell": {"a": 5.889, "c": 14.405}, "sites": [["Rb", "2b", 0, 0, 0.25], ["Rb", "4f", "1/3", "2/3", 0.0957], ["Zn", "2a", 0, 0, 0], ["Zn", "4f", "1/3", "2/3", 0.6536], ["F", "6h", 0.5167, 0.0334, 0.25], ["F", "12k", 0.1656, 0.3312, 0.5799]], "relaxed_in": "r²SCAN", "starting_structure": "a measured one from the Crystallography Open Database"}, "values": {"electron_frohlich_coupling": 3.66, "electron_polaron_binding_meV": 164, "electron_polaron_mass_m_e": 1.1, "hole_frohlich_coupling": 15.0, "hole_polaron_binding_meV": null, "hole_polaron_mass_m_e": null, "mean_longitudinal_polar_phonon_meV": 43}, "ground_state": {"method": "r²SCAN", "program": "dft", "energy_above_hull_meV_per_atom": 0, "magnetic_order": "none"}, "notes_on_the_results": {"notes": ["ε∞ is 2.32 and ε₀ is 7.21, and 1/ε∞ − 1/ε₀, as a mean over directions, is 0.292. The longitudinal polar modes that screen most lie between 30 and 58 meV.", "Electrons, at Γ: the conductivity mass is 0.48, and α uses ⟨√m⟩² = 0.47. Summed over the polar modes, α is 3.66, and with a mean phonon of 43 meV the length √(ħ/2mω) is 13.8 Å. The polaron is bound by 164 meV, and its mass is 1.1.", "Holes, at Γ: the conductivity mass is 10, and α uses ⟨√m⟩² = 7.9, over 2 bands. Summed over the polar modes, α is 14.96, and with a mean phonon of 43 meV the length √(ħ/2mω) is 3.4 Å. The polaron is bound by 1130 meV, and its mass is 13000. With the band's anisotropy, the coupling adds to the polaron's mass, to first order, as α = 21.00 would in a round band. The bands' mixing, which is left out, would make the polaron heavier. By direction and band, the masses run from about 1.5 to 110 or more, so one mass stands for them only roughly. The polaron's binding and mass count as no value, since so strongly coupled a carrier may well trap itself and hop, which a large polaron's model doesn't describe. The conductivity mass and the polaron's mass are unsure, since they depend on how the band is interpolated and averaged between the calculated directions.", "Each band within 0.12 eV of an edge is calculated out to 0.4 Å⁻¹ from it, and interpolated smoothly between the calculated directions. The conductivity mass is from the carriers' mean squared speed in those bands, by Boltzmann's weights. Their kT is set to two fifths of the phonons' energy, so that a parabolic band's current would be carried at that energy.", "For the coupling and the range of masses, a band is taken as a parabola in each direction, which understates α and the polaron's mass where it flattens further out. Where it doesn't reach the phonons' energy, the parabola is fitted where it comes nearest to that, and is rough. In the coupling, a split-off band counts by its Boltzmann factor at 300 K, or is left out if it's over 0.04 eV away and flat in some direction. A polaron's mass is the conductivity mass times the factor that Feynman's whole solution gives for the ellipsoid that best fits its band."]}, "run_times": {"this_property": ["r²SCAN DFPT Γ-point phonons, permittivity and Born charges with their ground state (30 atoms, 32 k-points, further k-points of its own for the field's response): 61 s on 16 vCPUs (AMD EPYC).", "r²SCAN single point with band energies (30 atoms, 32 k-points, bands at 42 k-points): 14 s on 16 vCPUs (AMD EPYC).", "Together these used 20 vCPU-minutes."]}}